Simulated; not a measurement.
{"material": "6 layers of BN, stacked as Ab Bc Ab Bc Ca Bc", "series": ["6 layers of BN: the stacking changes"], "method": "Plane-wave PAW DFT in VASP, with static nuclei and a dipole correction, for a free-standing stack. It's relaxed in r²SCAN+rVV10 at 550 eV and 15×15 k-points, and again in each of rev-vdW-DF2, optB86b-vdW and LDA, on that method's own lattice. The lattice is the lone layer's. HSE06-D3(BJ) gives single points on the r²SCAN+rVV10 structures, at 450 eV and 9×9 k-points. Levels are generalised Kohn–Sham ones, on the mesh and the lines of symmetry, or for HSE06 on its mesh and at the main method's edges and valleys. Spin–orbit coupling is left out unless it's named, and starts with spin were tried in r²SCAN+rVV10. Each layer's type of structure is assumed, and it may never have been made in that form. The stacking is chosen, and keeps its threefold symmetry. It needn't be the lowest. The FFT grids are set by hand, so that compared runs share them, and VASP warns wherever one is under its accurate size.", "definitions": "A stacking's letters are its planes' sites from the bottom, with capitals for the anions and a space between layers. Two layers are parallel if the sites run the same way from the first plane of each to its second. The binding energy is against the layers alone on the same lattice, per area of one interface, and a spacing is between the facing planes of atoms. The potential's step is the electrostatic potential in the vacuum above less that below, and so is positive where the dipole points up. An electron's vacuum level is that much higher below than above. The polarisation is the dipole per area, which is ε₀ times the step. The moved electrons are those that cross the middle of a gap as the layers are put together.", "known_errors": ["Against measurements, r²SCAN+rVV10's mean absolute error, as a share of their mean, is 16% for the steps of BN's and four dichalcogenides' parallel stacks of 2 to 6 layers (chiefly Wang et al., arXiv:2108.07659, and Cao et al., arXiv:2407.20303; 14 values, mostly too low; 18% in changes between like cases, with 13 of 16 the right way; mark met); 0.3% for hexagonal layers' lattice constants, against their bulk crystals' (11 values, mostly too high; 2.2% in changes between like cases, with 53 of 53 the right way; mark met); 1.6% for the distances between layers' middles, against their bulk crystals' (13 values, mostly too high; 3.4% in changes between like cases, with 67 of 67 the right way; mark met). The marks are our own, and were set beforehand.", "r²SCAN+rVV10's steps are 10% off measured ones in bilayers and 20% in thicker stacks, for BN and dichalcogenides. It puts MoS₂'s above those of WS₂, MoSe₂ and WSe₂, where the one study of all four puts it lowest.", "The LDA has no long-range dispersion. Its binding energies in an early sample of bilayers differ from r²SCAN+rVV10's by 34% (144 cases, mostly below, and 50% at worst).", "Band edges and gaps weren't checked against measurements. These methods' gaps, HSE06's included, are usually under a free layer's quasiparticle gap."], "layers": [{"layer": "BN", "structure": "a flat honeycomb", "r²SCAN+rVV10": {"own_lattice_constant_A": 2.498, "strain_percent": 0.0, "size_of_its_own_step_V": 0.0}}], "each_layer_against_the_one_below": ["parallel", "parallel", "parallel", "parallel", "parallel"], "lattice_constant_A": {"r²SCAN+rVV10": 2.498, "rev-vdW-DF2": 2.509, "optB86b-vdW": 2.51, "LDA": 2.489}, "binding_energy_meV_per_A2": {"r²SCAN+rVV10": 21.71, "LDA": 10.29}, "spacings_from_the_bottom_A": {"r²SCAN+rVV10": [3.276, 3.26, 3.259, 3.262, 3.276], "rev-vdW-DF2": [3.272, 3.258, 3.257, 3.261, 3.272], "optB86b-vdW": [3.258, 3.246, 3.246, 3.249, 3.258], "LDA": [3.226, 3.228, 3.229, 3.232, 3.226]}, "potential's_step_mV": {"r²SCAN+rVV10": 125.4, "rev-vdW-DF2": 141.8, "optB86b-vdW": 146.4, "LDA": 147.4, "HSE06-D3(BJ)": 119.1}, "methods_agree_on_its_sign": "yes", "polarisation_pC_per_m": {"r²SCAN+rVV10": 1.11, "rev-vdW-DF2": 1.256, "optB86b-vdW": 1.296, "LDA": 1.305, "HSE06-D3(BJ)": 1.055}, "rise_of_the_mean_potential_at_the_atoms_from_each_layer_to_the_next_mV": {"r²SCAN+rVV10": [139.2, -114.5, 121.5, 118.4, -139.3], "rev-vdW-DF2": [157.0, -128.8, 136.7, 133.9, -157.1], "rev-vdW-DF2 with spin–orbit coupling": [157.0, -128.8, 136.7, 133.9, -157.1], "optB86b-vdW": [156.9, -133.2, 141.0, 138.6, -156.9], "LDA": [157.6, -136.8, 142.6, 141.7, -157.6], "HSE06": [130.8, -109.8, 115.9, 112.9, -130.3]}, "electrons_moved_up_across_each_gap_1e12_per_cm2": {"r²SCAN+rVV10": [-3.3, 3.27, -3.28, -3.23, 3.3]}, "gap_eV": {"r²SCAN+rVV10": 4.764, "rev-vdW-DF2": 4.133, "rev-vdW-DF2 with spin–orbit coupling": 4.133, "optB86b-vdW": 4.143, "LDA": 4.014, "HSE06": 5.511}, "valence_and_conduction_edges_against_the_vacuum_above_eV": {"r²SCAN+rVV10": [-5.967, -1.204], "rev-vdW-DF2": [-5.896, -1.763], "rev-vdW-DF2 with spin–orbit coupling": [-5.896, -1.763], "optB86b-vdW": [-5.86, -1.717], "LDA": [-5.988, -1.974], "HSE06": [-6.504, -0.994]}, "their_places": {"r²SCAN+rVV10": ["K, with 98%, 0%, 2%, 0%, 0% and 0% on the layers from the bottom", "M, with 0%, 4%, 14%, 28%, 47% and 7% on the layers from the bottom"], "rev-vdW-DF2 with spin–orbit coupling": ["K, with 98%, 0%, 2%, 0%, 0% and 0% on the layers from the bottom", "M, with 0%, 3%, 12%, 27%, 50% and 8% on the layers from the bottom"], "HSE06": ["K, with 98%, 0%, 2%, 0%, 0% and 0% on the layers from the bottom", "M, with 0%, 4%, 15%, 28%, 45% and 8% on the layers from the bottom"]}, "r²SCAN+rVV10_structure": {"cell_A": [[2.1632, -1.2489, 0.0], [2.1632, 1.2489, 0.0], [0.0, 0.0, 30.0]], "fractional_positions": {"N": "0.0000 0.0000 0.2278; 0.3333 0.3333 0.3370; 0.0000 0.0000 0.4457; 0.3333 0.3333 0.5543; 0.6667 0.6667 0.6630; 0.3333 0.3333 0.7723", "B": "0.3333 0.3333 0.2278; 0.6667 0.6667 0.3370; 0.3333 0.3333 0.4457; 0.6667 0.6667 0.5543; 0.0000 0.0000 0.6630; 0.6667 0.6667 0.7722"}}, "run_times": ["r²SCAN+rVV10 relaxation in VASP, 3 runs (2 atoms): 38 to 73 s each on 8 vCPUs (AMD EPYC).", "r²SCAN+rVV10 relaxation in VASP (12 atoms): 674 s on 16 vCPUs (AMD EPYC).", "r²SCAN+rVV10 single point and bands in VASP (12 atoms): 284 s on 32 vCPUs (Intel Xeon).", "rev-vdW-DF2 relaxation in VASP, 2 runs (2 atoms): 42 to 56 s each on 8 vCPUs (AMD EPYC).", "rev-vdW-DF2 relaxation in VASP (12 atoms): 549 s on 16 vCPUs (AMD EPYC).", "rev-vdW-DF2 single point and bands in VASP (12 atoms): 122 s on 16 vCPUs (AMD EPYC).", "rev-vdW-DF2 single point and bands with spin–orbit coupling in VASP (12 atoms): 443 s on 32 vCPUs (AMD EPYC).", "optB86b-vdW relaxation in VASP, 2 runs (2 atoms): 42 to 58 s each on 8 vCPUs (AMD EPYC).", "optB86b-vdW relaxation in VASP (12 atoms): 466 s on 16 vCPUs (AMD EPYC).", "optB86b-vdW single point and bands in VASP (12 atoms): 119 s on 16 vCPUs (AMD EPYC).", "LDA relaxation in VASP, 2 runs (2 atoms): 17 to 36 s each on 8 vCPUs (AMD EPYC).", "LDA relaxation in VASP (12 atoms): 205 s on 16 vCPUs (AMD EPYC).", "LDA single point and bands in VASP (12 atoms): 94 s on 16 vCPUs (AMD EPYC).", "r²SCAN+rVV10 single points with spin in VASP (12 atoms): 887 s on 16 vCPUs (AMD EPYC).", "r²SCAN+rVV10 single points of the layers, together and alone, in VASP (12 atoms): 508 s on 16 vCPUs (AMD EPYC).", "HSE06-D3(BJ) single point in VASP (12 atoms): 259 s on 32 vCPUs (AMD EPYC)."]}